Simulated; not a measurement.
{"formula": "Sr6As2NS", "space_group": "P2_1/c", "property": "orbital make-up of the electronic states", "method": {"name": "r²SCAN+rVV10, with Löwdin's projections of the states", "program": "our DFT code", "known_error": "In our tests on 61 crystals, our DFT code and VASP agreed within 0.05 eV on a centre and 1 point on a share nine times in ten, but another choice of orbitals often changes a share by 10 to 60% of itself, and typically moves a centre by 0.1 eV, or by 0.3 for an early metal's d and 0.7 for a metal's p."}, "notes": ["Our DFT code projects the states on free atoms' orbitals, made orthogonal by Löwdin's method, and our own script averages over energy, so counts and shares are approximate.", "A shell's centre is the mean energy of the middle 80% of its filled states, over all its element's atoms, and its marks are the means around their 10% and 90% points. Its count includes its share of the bonds, so a formally empty shell has one too.", "What a shell has below the lowest energy that is counted, as in the 2s bands of N, O and F, is left out, so its count can be short.", "Energies are from the Fermi level, and states are counted down to −12 eV, or −17 for As 4s. A shell may have gaps between its marks, so its centre is a mean and needn't be a level. Weight in a distant band can pull a mark far out, and the centre too.", "Densities of states are of both spins, and are converged to about 5%, except beside narrow peaks and in dips. Those at the Fermi level are averaged over about 0.1 eV, so beside a steep edge they take in its tail.", "The rest of the states lies in shells that aren't named, such as most elements' outer s, or in no orbital, as between the atoms. Most metals' empty p shells aren't projected on, so their neighbours' counts and shares take in part of that weight.", "The empty d shell of Sr is projected on for the shares, and not for the counts.", "The d shell of Sr is wide enough to take in part of the neighbours' states, so its weight at the Fermi level can be too high."], "caution": "The crystal's structure or ground state is in some doubt; see the notes after the results.", "structure": {"cell": {"a": 7.08, "b": 7.965, "c": 12.489, "beta": 124.22}, "sites": [["Sr", "4e", 0.1144, 0.042, 0.2337], ["Sr", "4e", 0.2284, 0.7085, 0.0604], ["Sr", "4e", 0.3596, 0.175, 0.059], ["As", "4e", 0.2889, 0.0926, 0.7487], ["N", "2a", 0, 0, 0], ["S", "2d", 0.5, 0, 0.5]], "relaxed_in": "r²SCAN+rVV10", "starting_structure": "a calculated one from the Alexandria database"}, "values": {"filled_shells": {"As 4s": {"electrons_per_atom": 1.8, "centre_eV": -10.58, "lower_mark_eV": -10.7, "upper_mark_eV": -10.4}, "As 4p": {"electrons_per_atom": 4.9, "centre_eV": -2.5, "lower_mark_eV": -3.2, "upper_mark_eV": -2.0}, "N 2p": {"electrons_per_atom": 4.9, "centre_eV": -2.24, "lower_mark_eV": -2.9, "upper_mark_eV": -1.9}, "S 3p": {"electrons_per_atom": 5.4, "centre_eV": -4.18, "lower_mark_eV": -4.4, "upper_mark_eV": -2.9}}, "states_at_the_fermi_level_per_eV_per_atom": 0.27, "mean_states_per_eV_per_atom_in_ranges_from_the_fermi_level": {"−1.5 to 0 eV": 0.067, "−0.3 to 0 eV": 0.3, "0 to 0.3 eV": 0.27, "0 to 1.5 eV": 0.62}, "shares_at_the_fermi_level_percent": {"Sr 4d": 69, "As 4p": 7, "As 4s": 1, "S 3p": 1, "N 2p": 1, "the rest": 20}, "states_at_the_fermi_level_per_eV_per_atom_of_its_element": {"Sr 4d": 0.31, "As 4s": 0.02, "As 4p": 0.094, "N 2p": 0.036, "S 3p": 0.038}}, "ground_state": {"method": "r²SCAN+rVV10", "program": "our DFT code", "energy_above_hull_meV_per_atom": 77, "magnetic_order": "ferromagnetic", "kind_of_order_is_decided_in_this_method": false}, "notes_on_the_results": {"notes": ["Within 1.5 eV of the Fermi level the density of states, per eV and atom and averaged over about 0.1 eV, is highest (0.91) at +1.45 eV. Unaveraged, it is under 0.002, as in a gap or a very light band, from about −1.78 to −0.83 eV.", "The remaining notes are on the crystal's structure and ground state.", "The magnetic order is undecided, since a rougher run with opposed spins, which are slight within the atomic spheres, ended near or below parallel spins and wasn't followed up. DFT often gives a metal weak moments that the real one lacks, so this one's may not be real."]}, "run_times": {"this_property": ["Our DFT code, r²SCAN+rVV10 single point with density of states, 2 runs (20 atoms, 100 k-points, 630-point k-mesh for the density of states, spin-polarised): 7.6 to 9.4 min each on 16 vCPUs (Intel Xeon).", "Of these, the runs added for the analysis of the shells (methods run: r²SCAN+rVV10) used 2.0 vCPU-hours.", "Of these, the runs added for the analysis of the Fermi level (methods run: r²SCAN+rVV10) used 2.5 vCPU-hours.", "A calculation may also rest on runs that weren't added for it."]}}